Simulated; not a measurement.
{"title": "SF₆ breaking its S–F bond, on bare Re(0001)", "sort": "an etchant's dissociation", "process": "chemical etching, by neutral molecules or atoms in a vacuum, with no ions, light or solvent", "equation": "the surface + SF₆(g) → 3 F (each on 1 Re) + SF₃ (near the surface, with no covalent bond to it), where the SF₃ is held as a cation, with a Bader charge of +0.7", "notation": "A star marks an atom that is bound to the rest of the solid, a dot a dangling bond, and (g) one molecule or atom in the gas.", "surface": "bare Re(0001).", "molecules": ["SF₆, sulfur hexafluoride"], "series": [{"series": "A molecule breaks one of its bonds on a bare surface (the surface: bare Re(0001))", "what_changes": "the etchant", "here": "SF₆"}, {"series": "A molecule breaks one of its bonds on a bare surface (the etchant: SF₆)", "what_changes": "the surface and its site", "here": "bare Re(0001)"}], "method": {"slab": "The slab was cut from the bulk crystal, with 4 atomic layers. The lowest 2 are held at the bulk's places. For this record DFT relaxed all but the 32 held atoms of the slab's 64 (Re₆₄), in a periodic cell of 11.01 by 11.01 Å at 120° (1.05 nm²) that is 25 Å high.", "dft": "Plane-wave PAW DFT, with a cutoff of 570 eV (around which the plane waves fade out), a 3×3 mesh of k-points centred on Γ, Gaussian smearing of 0.2 eV and a dipole correction. Each gas is one molecule in a box, at the same cutoff. Structures were converged on r²SCAN+rVV10's own forces, to 0.03 eV/Å unless a doubt says otherwise, by our optimiser, in which a learned potential only chooses the next point. Each energy is then a single point with a search for lower electronic states, magnetic ones included. The values in rev-vdW-DF2 and RPBE are such single points on r²SCAN+rVV10's structures, and not those methods' own minima or saddles. RPBE has no dispersion term, so can put a state that dispersion binds, as it does a large adsorbed molecule, far too high.", "search": "Paths were searched with the potential PET-MAD (PET-MAD-S 1.6, learned from r²SCAN without spin), with D3(BJ) added. From 2 choices of reacting atoms it relaxed 102 poses with the bonds half made, tried to climb from 9 of them to saddles, and drove the bonds from 10 other starts, and found 4 paths, repeats included. The choices were of these sorts: with only F drawn to Re; with F drawn to Re and S to Re. 4 of the lowest paths were then tried in DFT. The record gives one that runs downhill from the gas if there is one, and otherwise the lowest, preferring those without side reactions. Each saddle has a negative curvature in DFT, and was followed down on both sides. A lower path, or another reaction altogether, may exist. Any barrier between the gas and the path's start wasn't searched for in DFT. Beside those counts, a second search from 23 new starts, with another learned potential, offered DFT one further path. The lowest product was sought from poses of the whole gas, and then by 910 relaxations in another learned potential, with the fragments set down at random sites or as in like cases' products. DFT relaxed 6 of the forms that those searches gave, and 1 more, built by rule from this or like cases' products. The times that are listed leave out those searches' runs on the potentials.", "zero_point_terms": "They are harmonic, from the vibrations of 9 atoms at and around the reacting bonds, with all the others held.", "warnings": "The optimiser's points go through the program's interface for dynamics, which can warn of a trajectory's energy whenever the search jumps to an unrelated structure. A real change of electronic state at a given structure shows against its single point, and is then listed as a doubt."}, "known_errors": ["This sort of step hasn't been checked against measurements. Where 17 saddles from the same search were set against experiments, mostly for small molecules on silicon and metals, r²SCAN+rVV10's energy from the gas was off by 0.38 eV on average (70% of their mean size), and too low in 16. In a related check of 14 measured bonds of H, O, Cl and I atoms to metals, r²SCAN+rVV10 overbound by a mean 12% (28% in the four with a halogen), where RPBE erred by 5%.", "In a random 44 steps with a whole barrier, a harder search from another seed moved that by a mean 0.04 eV (3%), and lowered no highest saddle by over 0.05 eV, but in two it found only a barrier 0.3 or 0.5 eV (5 or 48%) higher. Of eight with a partial or stray path, it lowered one by 1.05 eV (75% of those barriers' mean). Of 11 with no barrier, it gave a saddle in one. ", "Energies are electronic ones, extrapolated to no smearing, with no zero-point, thermal or entropy terms and no spin–orbit coupling. They hold for this slab and coverage, and the slab's size wasn't varied for this case."], "doubts": ["Some of these results are doubtful; see the notes after them."], "reacting_bonds": {"mechanism_searched": "One S–F bond parts. The halves were drawn towards open atoms of the surface, but are free to end anywhere, or to part further.", "site_and_mechanism": "with F drawn to Re and S to Re", "bonds_to_break": ["F66–S65"], "pairs_that_the_search_drew_together": ["Re49–F66", "Re50–S65"]}, "outcome": "One saddle was found on the path. The lowest product found with the same fragments as the path's end is 3 F (each on 3 Re) + SF₃ (on 1 Re). DFT also met a lower product, in which more of the gas's bonds have parted, for a reaction energy of -10.98 eV in r²SCAN+rVV10. A separate search gave no usable product with just one of the gas's bonds parted.", "values": [{"quantity": "barrier", "definition": "The energy of the saddle less that of the path's start.", "eV": {"r²SCAN+rVV10": 0.23, "rev-vdW-DF2": 0.06, "RPBE": 0.37}, "agreement": "The slab's 2 methods with dispersion span 0.17 eV, or 74% of r²SCAN+rVV10's value.", "zero_point_term_to_add_eV": {"r²SCAN+rVV10": -0.12}}, {"quantity": "saddle's energy from the gas", "definition": "The energy of the saddle less that of the reactants apart. It's negative where the saddle lies below the gas's level.", "eV": {"r²SCAN+rVV10": -0.09, "rev-vdW-DF2": -0.14, "RPBE": 0.59}, "agreement": "The slab's 2 methods with dispersion agree on the sign, and span 0.05 eV. RPBE, without dispersion, has the opposite sign to r²SCAN+rVV10.", "zero_point_term_to_add_eV": {"r²SCAN+rVV10": -0.12}}, {"quantity": "reverse barrier", "definition": "The energy of the saddle less that of the path's end.", "eV": {"r²SCAN+rVV10": 2.73, "rev-vdW-DF2": 2.85, "RPBE": 2.75}, "agreement": "The slab's 2 methods with dispersion span 0.12 eV, or 4% of r²SCAN+rVV10's value.", "zero_point_term_to_add_eV": {"r²SCAN+rVV10": 0.05}}, {"quantity": "largest rise", "definition": "Each method's own largest rise from one state to a later one, between the reactants and the products, among the states that it calculated. In r²SCAN+rVV10 it's from the path's start to the saddle.", "eV": {"r²SCAN+rVV10": 0.23, "rev-vdW-DF2": 0.06, "RPBE": 0.59}, "agreement": "The slab's 2 methods with dispersion span 0.17 eV, or 74% of r²SCAN+rVV10's value.", "zero_point_term_to_add_eV": {"r²SCAN+rVV10": -0.12}}, {"quantity": "adsorption energy", "definition": "The energy of the path's start less that of the reactants apart. It's negative where the gas binds, before it reacts. Only places near the reacting sites were searched.", "eV": {"r²SCAN+rVV10": -0.32, "rev-vdW-DF2": -0.2, "RPBE": 0.22}, "agreement": "The slab's 2 methods with dispersion agree on the sign, and span 0.12 eV, or 38% of r²SCAN+rVV10's value. RPBE, without dispersion, has the opposite sign to r²SCAN+rVV10.", "zero_point_term_to_add_eV": {"r²SCAN+rVV10": 0.0}}, {"quantity": "reaction energy", "definition": "The energy of the path's end less that of the reactants apart. It's negative where the step releases energy. The product is the minimum in which this path ends, and may not be the lowest.", "eV": {"r²SCAN+rVV10": -2.81, "rev-vdW-DF2": -2.99, "RPBE": -2.15}, "agreement": "The slab's 2 methods with dispersion agree on the sign, and span 0.18 eV, or 6% of r²SCAN+rVV10's value. RPBE, without dispersion, has the same sign as r²SCAN+rVV10.", "zero_point_term_to_add_eV": {"r²SCAN+rVV10": -0.17}}, {"quantity": "reaction energy to the lowest product found", "definition": "The energy of splitting into the same fragments, to the lowest product of a separate search over sites and conformers, which a learned potential proposed and DFT relaxed. No path to that product was calculated. This case's series take this value. In it S65 is bonded to F69, F70, F71 and Re51; F66 is bonded to Re61, Re64 and Re60; F67 is bonded to Re59, Re58 and Re54; F68 is bonded to Re57, Re58 and Re53.", "eV": {"r²SCAN+rVV10": -4.94, "rev-vdW-DF2": -4.39, "RPBE": -3.31}, "agreement": "The slab's 2 methods with dispersion agree on the sign, and span 0.55 eV, or 11% of r²SCAN+rVV10's value. RPBE, without dispersion, has the same sign as r²SCAN+rVV10."}], "rate_constants": {"about": "log₁₀ of rates in s⁻¹ over one saddle at one site, by harmonic transition-state theory. Each takes its method's energies, and r²SCAN+rVV10's quantum vibrations of the atoms that the zero-point terms cover, with those under 50 cm⁻¹ raised to that. The spread is that of the methods with dispersion. It isn't the whole error, since tunnelling, other paths, anharmonic motion and the other atoms' entropy are left out. None is given where a barrier is too low for the theory, or from a molecule that the method binds by under 3kT. They haven't been checked against measurements, and aren't rates of growth or etching.", "tables": [{"of": "From the gas over the saddle. It's for a free site and an ideal gas at 1 Torr, and holds while adsorbed molecules mostly desorb again. None is given where they would mostly fill the site.", "rates": [{"celsius": 250, "log10_per_second": {"r²SCAN+rVV10": 4.3, "rev-vdW-DF2": null, "RPBE": -2.2}}, {"celsius": 600, "log10_per_second": {"r²SCAN+rVV10": 4.3, "rev-vdW-DF2": null, "RPBE": 0.3}}]}, {"of": "From the path's start over the saddle. The molecule can desorb instead, so this doesn't rank gases by how readily they react.", "rates": [{"celsius": 25, "log10_per_second": {"r²SCAN+rVV10": 10.4, "rev-vdW-DF2": null, "RPBE": null}}, {"celsius": 250, "log10_per_second": {"r²SCAN+rVV10": 11.6, "rev-vdW-DF2": null, "RPBE": null}}, {"celsius": 600, "log10_per_second": {"r²SCAN+rVV10": 12.3, "rev-vdW-DF2": null, "RPBE": null}}]}, {"of": "Backwards from the path's end over the saddle.", "rates": [{"celsius": 25, "log10_per_second": {"r²SCAN+rVV10": -35.4, "rev-vdW-DF2": -37.6, "RPBE": -35.8}, "spread_in_decades": 2.2}, {"celsius": 250, "log10_per_second": {"r²SCAN+rVV10": -15.5, "rev-vdW-DF2": -16.7, "RPBE": -15.7}, "spread_in_decades": 1.2}, {"celsius": 600, "log10_per_second": {"r²SCAN+rVV10": -4.9, "rev-vdW-DF2": -5.6, "RPBE": -5.0}, "spread_in_decades": 0.7}]}]}, "notes": ["In the potential, 1 of the 4 paths that were found reached the product with no saddle."], "states": {"about": "All of these are r²SCAN+rVV10's, unless a key names another method. An atom's number is its place in the cell, and a bonded neighbour is any atom within about 1.3 times the sum of the covalent radii, which at a saddle can be a mere contact. Energies count from the surface before the step, with any arriving gas far away. An imaginary wavenumber is from DFT's curvature along a direction that the optimiser's model gave, so its size is a lower limit. Where a molecule has no bound empty level, its LUMO is a state of its box. A d band's centre is taken from 10 eV below the Fermi level to 5 eV above. The dipole is the whole cell's, and is positive where its positive end is on top.", "in_order": [{"state": "the surface before the step", "is": "a minimum", "bonded_neighbours_Å": {"Re49": "9 Re at 2.62 to 2.75", "Re50": "9 Re at 2.63 to 2.75"}, "bader_charges_e": {"Re49": -0.08, "Re50": -0.08}, "work_function_eV": 5.12, "d_band_centres_from_the_fermi_level_eV": {"Re49": -0.62, "Re50": -0.62}, "dipole_e_Å": 0.11}, {"state": "the arriving gas", "is": "a molecule of SF₆", "lengths_Å": {"F66–S65": 1.57}, "bonded_neighbours_Å": {"S65": "F67 1.57, F71 1.57, F69 1.57, F70 1.57, F66 1.57, F68 1.57", "F66": "S65 1.57"}, "bader_charges_e": {"S65": 4.15, "F66": -0.69}, "homo_lumo_gap_eV": {"r²SCAN+rVV10": 8.23}}, {"state": "the path's start", "is": "a minimum", "energy_eV": -0.32, "lengths_Å": {"F66–S65": 1.58, "Re49–F66": 3.1, "Re50–S65": 4.33}, "bonded_neighbours_Å": {"Re49": "9 Re at 2.62 to 2.76", "Re50": "9 Re at 2.62 to 2.76", "S65": "F69 1.57, F71 1.57, F70 1.57, F67 1.58, F66 1.58, F68 1.58", "F66": "S65 1.58"}, "bader_charges_e": {"Re49": -0.04, "Re50": -0.04, "S65": 4.12, "F66": -0.71, "sum over the atoms from the gas": -0.07}, "work_function_eV": 4.9, "dipole_e_Å": 0.24}, {"state": "the saddle", "is": "a saddle", "energy_eV": -0.09, "lengths_Å": {"F66–S65": 1.69, "Re49–F66": 2.52, "Re50–S65": 3.85}, "imaginary_wavenumber_per_cm": 362, "bonded_neighbours_Å": {"Re49": "9 Re at 2.62 to 2.77", "Re50": "9 Re at 2.63 to 2.77", "S65": "F69 1.58, F71 1.58, F70 1.58, F67 1.69, F66 1.69, F68 1.69", "F66": "S65 1.69"}, "bader_charges_e": {"Re49": 0.04, "Re50": 0.04, "S65": 3.46, "F66": -0.62, "sum over the atoms from the gas": -0.41}, "work_function_eV": 4.95, "dipole_e_Å": 0.21}, {"state": "the path's end", "is": "a minimum", "energy_eV": -2.81, "lengths_Å": {"F66–S65": 2.25, "Re49–F66": 2.05, "Re50–S65": 3.61}, "bonded_neighbours_Å": {"Re49": "F66 2.05, 9 Re at 2.68 to 2.81", "Re50": "F68 2.05, 9 Re at 2.67 to 2.81", "S65": "F69 1.57, F70 1.57, F71 1.57", "F66": "Re49 2.05"}, "bader_charges_e": {"Re49": 0.29, "Re50": 0.29, "S65": 2.7, "F66": -0.69, "sum over the atoms from the gas": -1.41}, "work_function_eV": 5.05, "dipole_e_Å": 0.14, "other_bonds_since_the_reactants": "Re50–F68 and Re61–F67 formed, and S65–F67 and S65–F68 parted"}]}, "structures": {"about": "Positions in Å of the reacting groups and the atoms that hold them, with the vacuum along +z. The minima and saddles are r²SCAN+rVV10's. The slab is periodic in its plane, so two bonded atoms may be printed a cell apart.", "the path's start": "Re49 1.38 0.79 12.61; Re50 0.00 3.18 12.61; Re61 -1.38 0.79 12.61; S65 0.31 1.79 16.70; F66 1.29 1.06 15.70; F67 -0.92 1.09 16.00; F68 0.19 3.00 15.69; F69 0.43 0.59 17.70; F70 1.54 2.49 17.38; F71 -0.66 2.53 17.69", "the saddle": "Re49 1.38 0.79 12.61; Re50 0.00 3.19 12.61; Re61 -1.38 0.79 12.61; S65 0.01 1.59 16.12; F66 1.19 0.91 15.13; F67 -1.18 0.91 15.13; F68 0.01 2.96 15.12; F69 0.01 0.29 17.02; F70 1.15 2.25 17.01; F71 -1.12 2.25 17.01", "the path's end": "Re49 1.40 0.78 12.69; Re50 0.00 3.21 12.69; Re61 -1.40 0.78 12.69; S65 0.00 1.59 15.92; F66 1.65 0.64 14.73; F67 -1.66 0.63 14.72; F68 0.00 3.51 14.72; F69 0.00 0.27 16.76; F70 1.14 2.25 16.76; F71 -1.15 2.25 16.76"}, "notes_on_the_results": {"doubts": ["By the path's end, S65–F67 and S65–F68 parted too. The search didn't ask for that, and the energies include it."]}, "run_times": ["search for the step's paths with the learned potential PET-MAD and D3(BJ) (71 atoms): 1,935 s on 16 vCPUs (AMD EPYC).", "starts for a second search with the learned potential PET-MAD and D3(BJ) (71 atoms): 417 s on 8 vCPUs (AMD EPYC).", "searches for saddles and their ends with a learned potential, and not DFT (71 atoms): 55 s on one shared H100.", "single points on a second search's paths with the learned potential PET-MAD and D3(BJ) (71 atoms): 31 s on 4 vCPUs (AMD EPYC).", "r²SCAN+rVV10 relaxation, with the learned potential PET-MAD choosing the steps, 10 runs (64 to 71 atoms): 285 to 2,422 s each on 16 vCPUs (AMD EPYC 9755, Intel Xeon, Intel Xeon 6975P-C).", "r²SCAN+rVV10 single point, with a search for lower electronic states, 13 runs (64 to 71 atoms): 689 to 1,799 s each on 16 vCPUs (AMD EPYC, AMD EPYC 9755, Intel Xeon, Intel Xeon 6975P-C).", "r²SCAN+rVV10 relaxation of a molecule in the DFT code, with the learned potential PET-MAD choosing the steps (7 atoms): 19 s on 8 vCPUs (AMD EPYC).", "r²SCAN+rVV10 single point of a molecule in the DFT code, with a search for lower electronic states (7 atoms): 17 s on 8 vCPUs (AMD EPYC).", "r²SCAN+rVV10 search for saddles and their ends in the DFT code, with the learned potential PET-MAD choosing the steps (71 atoms): 4,753 s on 16 vCPUs (AMD EPYC).", "rev-vdW-DF2 single point, with a search for lower electronic states, 2 runs (64 to 71 atoms): 436 to 965 s each on 16 vCPUs (AMD EPYC, Intel Xeon Platinum 8488C).", "RPBE single point, with a search for lower electronic states, 2 runs (64 to 71 atoms): 336 to 516 s each on 16 vCPUs (AMD EPYC, Intel Xeon 6975P-C).", "rev-vdW-DF2 single point of a molecule in the DFT code, with a search for lower electronic states (7 atoms): 13 s on 8 vCPUs (AMD EPYC).", "RPBE single point of a molecule in the DFT code, with a search for lower electronic states (7 atoms): 8 s on 8 vCPUs (AMD EPYC).", "rev-vdW-DF2 single points on 3 structures in the DFT code, with a search for lower electronic states (71 atoms): 2,487 s on 16 vCPUs (Intel Xeon).", "RPBE single points on 3 structures in the DFT code, with a search for lower electronic states (71 atoms): 3,112 s on 16 vCPUs (Intel Xeon).", "r²SCAN+rVV10 force constants by finite differences in the DFT code, 4 runs (64 to 71 atoms): 415 to 5,830 s each on 16 vCPUs (AMD EPYC, Intel Xeon).", "r²SCAN+rVV10 force constants by finite differences in the DFT code (7 atoms): 94 s on 8 vCPUs (AMD EPYC)."]}